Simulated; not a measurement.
{"formula": "Ba4O3", "space_group": "R-3m", "property": "band gap", "method": {"name": "HSE06, without phonons or spin–orbit coupling", "program": "dft", "known_error": "In our tests HSE06 closed several narrow gaps, of up to 0.3 eV, and an optical one of 0.75 eV. A zero can also be false where the real crystal has a lower symmetry."}, "notes": ["The calculation keeps the crystal's symmetry, so it could miss a gap that needs orbitals or charges to order, or atoms to pair."], "values": {"band_gap_eV": 0.0}, "structure": {"cell": {"a": 3.923, "c": 40.604}, "sites": [["Ba", "6c", 0, 0, 0.1139], ["Ba", "6c", 0, 0, 0.3712], ["O", "3a", 0, 0, 0], ["O", "6c", 0, 0, 0.252]], "relaxed_in": "r²SCAN+rVV10", "starting_structure": "a calculated one from the Alexandria database"}, "ground_state": {"method": "r²SCAN+rVV10", "program": "dft", "energy_above_hull_meV_per_atom": 44, "band_gap_eV": 0.0, "magnetic_order": "none"}, "run_times": {"this_property": ["HSE06 single point with band energies (7 atoms, 100 k-points, bands at 6 k-points): 1.8 min on 16 vCPUs (AMD EPYC)."]}}